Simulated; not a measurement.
{"formula": "TbCu(SO4)(OH)3", "space_group": "Pnma", "property": "electronic permittivity and Born charges", "method": {"name": "HSE06 perturbation theory, with the ions held, on the structure from r²SCAN, in its magnetic order", "program": "our DFT code", "known_error": "In our tests of HSE06 on 15 magnetic insulators, beside four in which it gave no value or didn't finish, the electronic permittivity was typically 6% from the measured one, and no crystal's mean error was much over 10%, except in two compounds of Eu, whose values were 20 and 51% too high, but no tested crystal was molecular or hydrogen-bonded or had 4f in the core."}, "notes": ["The indices and the reflectance, at normal incidence, hold well below the gap and above the vibrations, and the polarisability is by Clausius and Mossotti's relation. A single permittivity is a mean over directions, and the single index and the reflectance follow from the mean electronic permittivity. The principal indices are listed lowest first, and the birefringence is their spread.", "Tensors have x along a and y in the plane of a and b, and a Born tensor is that of the atom at its site's listed position, with a row for each direction of the field. An element's sites are numbered in the structure's order.", "The structure's stability wasn't tested in HSE06.", "The remaining notes are on the crystal's structure and ground state.", "Tb is calculated as trivalent, with its 4f electrons held in the core, so their moment and levels are left out. Its PAW file is pslibrary's, regenerated with an added f projector that was set by agreement with VASP.", "Tb's filled 4f level can really lie above the anions' bands, and narrow the gap greatly.", "r²SCAN can choose the wrong magnetic order, or give one to a crystal that really has none."], "caution": "The crystal's structure or ground state is in some doubt; see the notes after the results.", "values": {"electronic_permittivity": 2.8, "refractive_index": 1.67, "principal_refractive_indices": [1.646, 1.686, 1.691], "birefringence": 0.045, "reflectance_below_the_gap": 0.064, "electronic_polarisability_Å3_per_formula_unit": 12.3, "electronic_permittivity_tensor": [[2.71, 0, 0], [0, 2.84, 0], [0, 0, 2.86]], "born_charges_e": [{"site": "Tb", "mean": 3.93, "tensor": [[3.5, 0, 0.4], [0, 4.27, 0], [0.13, 0, 4.02]]}, {"site": "Cu", "mean": 1.89, "tensor": [[1.65, 0.08, -0.1], [0.34, 1.99, 0.14], [0.01, 0.09, 2.04]]}, {"site": "H1", "mean": 0.53, "tensor": [[0.67, 0, -0.43], [0, 0.3, 0], [-0.3, 0, 0.62]]}, {"site": "H2", "mean": 0.42, "tensor": [[0.38, -0.07, 0], [-0.05, 0.4, 0.02], [-0.02, 0.05, 0.48]]}, {"site": "S", "mean": 4.02, "tensor": [[4.43, 0, 0.02], [0, 4.02, 0], [0.13, 0, 3.6]]}, {"site": "O1", "mean": -1.39, "tensor": [[-1.21, 0, 0.08], [0, -1.55, 0], [0.02, 0, -1.41]]}, {"site": "O2", "mean": -1.82, "tensor": [[-3.09, 0, -0.34], [0, -0.99, 0], [-0.44, 0, -1.37]]}, {"site": "O3", "mean": -1.58, "tensor": [[-1.67, 0, 0.71], [0, -1.18, 0], [0.68, 0, -1.88]]}, {"site": "O4", "mean": -1.48, "tensor": [[-1.19, 0.36, 0.11], [0.32, -1.38, -0.12], [0.12, -0.19, -1.88]]}, {"site": "O5", "mean": -1.73, "tensor": [[-1.32, -0.6, 0.28], [-0.63, -2.46, 0.79], [0.33, 0.74, -1.41]]}]}, "structure": {"cell": {"a": 14.09, "b": 6.174, "c": 6.322}, "sites": [["Tb", "4c", 0.081, 0.25, 0.4356], ["Cu", "4a", 0, 0, 0], ["H", "4c", 0.1325, 0.25, -0.0414], ["H", "8d", 0.1012, 0.5719, 0.719], ["S", "4c", 0.3064, 0.25, 0.7312], ["O", "4c", 0.0801, 0.25, 0.0591], ["O", "4c", 0.2021, 0.25, 0.6988], ["O", "4c", 0.3575, 0.25, 0.5284], ["O", "8d", 0.0383, 0.512, 0.6999], ["O", "8d", 0.169, 0.5556, 0.3569]], "relaxed_in": "r²SCAN", "starting_structure": "a measured one from the Crystallography Open Database"}, "ground_state": {"method": "r²SCAN", "program": "our DFT code", "energy_above_hull_meV_per_atom": 2, "magnetic_order_without_4f_moments": "ferromagnetic", "kind_of_order_is_decided_in_this_method": false}, "notes_on_the_results": {"notes": ["The remaining notes are on the crystal's structure and ground state.", "The magnetic order is undecided, since the lowest states are too close to rank with confidence.", "Without a U, the gap in r²SCAN of a compound with moments on an open d shell can be several times too narrow."]}, "run_times": {"this_property": ["Our DFT code, HSE06 single point (52 atoms, 8 k-points, spin-polarised): 5.7 min on 16 vCPUs (Intel Xeon).", "Our DFT code, HSE06 DFPT permittivity and Born charges with their ground state (52 atoms, 8 k-points, spin-polarised): 15 min on 32 vCPUs (AMD EPYC).", "Together these used 9.4 vCPU-hours."]}}